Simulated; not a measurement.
{"formula": "Y2ScAg6", "space_group": "C2/m", "property": "electric field gradients and quadrupole couplings", "method": {"name": "r²SCAN", "program": "dft", "known_error": "In our tests on 74 crystals, 83 quadrupole couplings of various elements lay typically 10% from the measured ones, and within 25% four times in five, though small ones can be far off."}, "notes": ["The gradients are for atoms at rest. Vzz is the tensor's principal value of largest size. A coupling is the size of eQVzz/h, for the isotope's tabulated quadrupole moment Q (Stone, IAEA, INDC(NDS)-0833, 2021). A site's number counts its element's sites in the structure's order."], "caution": "Some of these results are doubtful; see the notes after them.", "values": {"sites": {"Y": {"Vzz_1e21_V_per_m2": 1.25, "asymmetry": 0.29}, "Sc": {"Vzz_1e21_V_per_m2": 1.02, "asymmetry": 0.43, "Vzz_axis": "at 27° to its shortest bond (to Ag)", "isotope": "45Sc", "quadrupole_coupling_size_MHz": 5.44, "highest_NQR_line_MHz": 1.14}, "Ag1": {"Vzz_1e21_V_per_m2": -3.64, "asymmetry": 0.53}, "Ag2": {"Vzz_1e21_V_per_m2": 3.51, "asymmetry": 0.7}}}, "structure": {"cell": {"a": 5.202, "b": 15.782, "c": 5.192, "beta": 119.27}, "sites": [["Y", "4g", 0, 0.1632, 0], ["Sc", "2c", 0, 0, 0.5], ["Ag", "4i", 0.3467, 0, 0.1808], ["Ag", "8j", 0.1693, 0.3369, 0.3377]], "relaxed_in": "r²SCAN", "starting_structure": "a calculated one from the Alexandria database"}, "ground_state": {"method": "r²SCAN", "program": "dft", "energy_above_hull_meV_per_atom": 81, "magnetic_order": "none"}, "notes_on_the_results": {"notes": ["At Y, Ag1 and Ag2, a coarser mesh of k-points may change the gradient by up to a quarter, or by 0.04 × 10²¹ V/m² where it is small."]}, "run_times": {"this_property": ["r²SCAN single point with electric field gradients, 2 runs (9 atoms): 14 s (1,029 k-points) and 76 s (2,187 k-points) on 16 vCPUs."]}}